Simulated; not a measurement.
{"material": "amorphous Ta₂O₅", "defect": "interstitial Co", "method": "These results are calculated by density functional theory, in the hybrid HSE06 unless a key names another functional. The film is modelled by 6 periodic cells, with no surface, which were chosen from 8 for a low energy and a wide gap. First the learned potential PET-MAD-S 1.6 quenched them from the melt at about 70 K/ps, with springs to keep hot anions from pairing. r²SCAN then aged each by keeping whichever of over 100 local disturbances lowered it, and r²SCAN+rVV10 relaxed it to zero stress. Plain r²SCAN then relaxed its atoms once more. Each site is a random hollow of a cell. The film only relaxes about the defect, and isn't melted or annealed with it, so an impurity that was there during growth may be bonded otherwise. The search can move the defect by a bond or more, and to another place at each charge. Our plane-wave PAW DFT code relaxed each charge at fixed volume and spin, first in r²SCAN (500 eV) from distorted starts and from the neighbouring charges' structures, and then in HSE06 (450 eV) from the best of those, and at some sites also from the bond that two holes make in the cell with nothing added, at Γ. Spin–orbit coupling and zero-point motion are left out. Charged cells have Kumagai and Oba's correction, and vertical levels that of Gake et al., both in our own code, with the film's dielectric constants from perturbation theory in r²SCAN, at Γ in one to three of its cells. A carrier that is trapped away from the defect gets a point charge of its own, even in a neutral cell. Where such a neutral has one pair and no spin, the defect's point charge is shifted by the dipole of the ions' moves. With a distant carrier the correction is rough, and can be off by more than the error stated below.", "known_error": "In our tests, mostly on vacancies, H and main-group guests in oxides and nitrides, a site's thermodynamic level in HSE06 moved by 0.05 eV in VASP at the same structures (root mean square), by 0.2 in a cell four times as large, and by 0.2 with 60% more starts, which moved a mean of six sites by 0.1. Most hardly moved, and a few by 1 eV or more. Those starts moved HSE06's vertical levels by 0.4 eV, and formation energies in both HSE06 and r²SCAN by 0.2, apart from two sites in Si₃N₄. Where we compared them, HSE06's gaps of such cells lay from about 1.5 eV under measured ones (SiO₂ and AlN) to about 1 over (Nb₂O₅), so whether a level near an edge is in a real film's gap isn't settled.", "check_against_measurements": "In HSE06, eleven vertical levels in amorphous oxides were 0.9 eV from measured absorption, photoemission and detrapping energies (root mean square), which misses our bar of 0.6, though an absorption also has the attraction that these leave out. The error in a change was 1.2 eV, against 2.1 for predicting none. HSE06's thermodynamic levels in two silicate glasses failed against redox potentials in melts: under 80% of pairs were in order, and changes were worse than predicting none. A melt compensates each charge and these cells don't, and the errors follow the defect's charge, by about 1 eV for each unit.", "definitions": "A level is the Fermi level at which two relaxed charges are equal in energy, whatever barrier lies between them. A vertical level keeps the atoms of its first charge, and has no attraction between electron and hole. Each method's edges are its own highest filled and lowest empty levels of the same cell with nothing added. They can be tail states, and they and the film's own traps can lie on the miscoordinated atoms that a fast quench leaves. U is the level at which a charge gains an electron less that at which it loses one. It is given only at sites where every carrier is on or beside the defect, and the spin on the Co changes in both steps with no bond between anions made or broken, so its mean needn't be the difference of the mean levels. A carrier counts as spread if under about half of it lies in a sphere of 15 atoms' volume. So small a cell can't hold a shallow, hydrogen-like state. A state with no unpaired electron is spin-restricted. Each method has its own state of each charge, which is the lowest that it found before any correction, except that one with a spread carrier has to be 0.7 eV lower to count, and one with a carrier trapped elsewhere 0.5 eV. Charges that weren't tried can be lower, as the film itself can trap further carriers. A bond is any contact within 0.45 Å of the covalent radii's sum that no third atom bridges at over 80°. But two cations, or two anions, that have two N or O neighbours in common count as bonded only if they share a filled orbital near the gap. Formation energies have the Fermi level at the method's own valence edge, and exchange atoms with fcc Co. They leave out what the glass itself gained, where undoing the defect shows a gain. If the Co held all the change, its formal valence would be the charge. An atom's spin or share is that in its Voronoi cell. Where a state lists contacts between the film's cations, two that have an N or O neighbour in common appear only if they share a filled orbital near the gap. A real bond can be missing from that list.", "charges_tried": ["+4", "+3", "+2", "+1", "0"], "site": "5 of 6", "place_angstrom": [7.59, 5.37, 0.56], "the_host_cells_atoms_by_number_of_bonds_in_r2scan": {"O": {"2": 46, "3": 28, "4": 1}, "Ta": {"5": 4, "6": 22, "7": 4}}, "structure_before_relaxing_made_from_the_r2scan_host": {"lattice_angstrom": [[11.188, -0.169, 0.145], [-0.169, 11.082, -0.002], [0.145, -0.003, 11.201]], "positions_angstrom": {"O1": [6.1, 0.51, 3.44], "O2": [3.11, 2.19, 7.35], "O3": [4.38, 4.87, 0.02], "O4": [6.13, 5.09, 5.58], "O5": [0.82, 10.47, 2.0], "O6": [4.6, 9.61, 4.82], "O7": [9.09, 10.78, 1.97], "O8": [0.57, 0.98, 8.39], "O9": [0.73, 4.13, 7.54], "O10": [9.71, 7.68, 3.4], "O11": [3.5, 2.63, 1.59], "O12": [9.59, 8.35, 9.29], "O13": [4.01, 9.97, 1.25], "O14": [8.76, 10.92, 9.41], "O15": [4.6, 9.09, 10.07], "O16": [3.33, 5.51, 2.93], "O17": [3.1, 0.1, 9.02], "O18": [5.71, 1.5, 1.23], "O19": [4.59, 2.23, 10.13], "O20": [6.05, 4.83, 8.09], "O21": [6.39, 0.8, 9.21], "O22": [9.71, 0.14, 6.88], "O23": [9.81, 6.3, 5.38], "O24": [10.11, 3.0, 6.06], "O25": [3.86, 6.84, 5.2], "O26": [0.37, 4.98, 4.87], "O27": [10.15, 3.55, 3.37], "O28": [6.95, 10.17, 12.5], "O29": [2.79, 3.98, 9.33], "O30": [-0.03, 6.55, 7.56], "O31": [8.14, 2.35, 8.05], "O32": [9.14, 8.61, 0.85], "O33": [0.93, 9.66, 8.52], "O34": [7.57, 3.11, 5.21], "O35": [7.09, 9.66, 7.77], "O36": [0.01, 6.6, 10.35], "O37": [0.49, 1.55, 3.14], "O38": [0.89, 6.17, 2.88], "O39": [8.79, 1.08, 3.94], "O40": [1.52, 7.44, 5.15], "O41": [5.89, 5.18, 2.36], "O42": [2.36, 9.25, 3.44], "O43": [8.45, 7.59, 7.0], "O44": [1.82, 1.86, 10.88], "O45": [2.09, 7.64, 9.39], "O46": [1.74, 10.23, 5.74], "O47": [2.69, 7.3, 1.06], "O48": [7.92, 6.28, 9.79], "O49": [4.79, 10.83, 7.16], "O50": [7.19, 0.45, 6.14], "O51": [6.9, 3.79, 10.48], "O52": [0.43, 8.21, 1.3], "O53": [1.65, 4.66, 0.56], "O54": [2.71, 4.32, 5.5], "O55": [5.72, 6.98, 11.16], "O56": [10.16, 5.57, 1.59], "O57": [7.99, 1.14, 0.3], "O58": [3.09, 0.8, 3.71], "O59": [7.5, 2.82, 2.52], "O60": [0.53, 1.07, 5.44], "O61": [8.24, 5.35, 3.58], "O62": [7.25, 9.03, 10.39], "O63": [5.06, 3.07, 3.88], "O64": [3.33, 8.65, 7.23], "O65": [7.87, 9.23, 5.02], "O66": [10.68, -0.37, -0.19], "O67": [5.18, 7.85, 2.11], "O68": [5.91, 7.12, 8.54], "O69": [3.61, 5.64, 7.52], "O70": [5.64, 2.48, 7.24], "O71": [10.62, 9.77, 4.23], "O72": [2.04, 9.85, 10.88], "O73": [10.64, 8.9, 6.71], "O74": [8.71, 4.79, 7.34], "O75": [5.92, 7.94, 6.22], "Ta76": [8.67, 10.23, 11.2], "Ta77": [4.54, 1.67, 2.87], "Ta78": [6.48, 2.0, 10.72], "Ta79": [6.83, 4.14, 3.71], "Ta80": [2.9, 3.38, -0.1], "Ta81": [3.0, 8.69, 5.35], "Ta82": [2.57, 3.99, 7.44], "Ta83": [1.21, 0.3, 10.06], "Ta84": [7.77, 7.99, 8.67], "Ta85": [10.18, 5.46, 3.55], "Ta86": [0.65, 6.26, 0.85], "Ta87": [8.11, 0.46, 7.83], "Ta88": [3.06, 9.19, 9.05], "Ta89": [5.53, 8.94, 0.55], "Ta90": [11.35, 10.69, 7.07], "Ta91": [5.21, 6.3, 6.72], "Ta92": [6.24, 5.57, 9.9], "Ta93": [4.51, 6.12, 1.58], "Ta94": [7.18, 3.6, 6.96], "Ta95": [10.26, 9.18, 2.29], "Ta96": [4.57, 1.22, 8.19], "Ta97": [10.3, 2.02, 4.45], "Ta98": [7.61, 0.88, 2.38], "Ta99": [10.47, 4.8, 6.7], "Ta100": [0.14, 7.77, 8.89], "Ta101": [9.44, 8.26, 5.37], "Ta102": [1.36, 0.01, 3.9], "Ta103": [2.2, 5.79, 4.43], "Ta104": [6.16, 9.85, 5.91], "Ta105": [2.3, 9.15, 1.49], "Co106": [7.59, 5.37, 0.56]}}, "gap_in_hse06_ev": 4.89, "gap_in_r2scan_ev": 3.77, "levels": [{"charges": "+4/+3", "above_valence_edge_in_hse06_ev": 1.19, "below_conduction_edge_in_hse06_ev": 3.7, "above_valence_edge_in_r2scan_ev": 0.12, "notes_on_hse06": ["Here a carrier lies mainly on the film's atoms beyond the defect's first neighbours at charge +4, in a trap that the film has anyway or that the defect made."]}, {"charges": "+3/+2", "above_valence_edge_in_hse06_ev": 1.25, "below_conduction_edge_in_hse06_ev": 3.64, "above_valence_edge_in_r2scan_ev": 0.9}, {"charges": "+2/+1", "above_valence_edge_in_hse06_ev": 4.31, "below_conduction_edge_in_hse06_ev": 0.58, "above_valence_edge_in_r2scan_ev": 3.34, "notes_on_hse06": ["Here a carrier lies mainly on the film's atoms beyond the defect's first neighbours at charge +1, in a trap that the film has anyway or that the defect made."]}, {"charges": "+1/0", "above_valence_edge_in_hse06_ev": 4.55, "below_conduction_edge_in_hse06_ev": 0.34, "above_valence_edge_in_r2scan_ev": 3.69, "notes_on_hse06": ["Here a carrier lies mainly on the film's atoms beyond the defect's first neighbours at charge +1 and 0, in a trap that the film has anyway or that the defect made."]}], "vertical_levels": [{"from_charge": "+3", "to_charge": "+2", "above_valence_edge_in_hse06_ev": 2.31, "below_conduction_edge_in_hse06_ev": 2.58}, {"from_charge": "+2", "to_charge": "+3", "above_valence_edge_in_hse06_ev": 0.09, "below_conduction_edge_in_hse06_ev": 4.8}], "states_in_hse06": [{"charge": "+4", "unpaired_electrons": 3, "carriers": "some trapped elsewhere in the film", "lowest_of_the_charges_tried_at_fermi_levels": "below 1.19 eV", "formation_energy_in_r2scan_ev": -6.1, "correction_included_in_hse06_ev": 1.71, "bonds_of_the_added_Co": "O at 1.97, O at 1.99, O at 2.01, O at 2.01 Å", "new_bonds_between_anions": ["O49–O50 at 1.45 Å"], "atoms_with_most_spin": [{"atom": "Co106", "spin": 2.76}], "trapped_pairs": [{"what": "two holes, in a new bond", "mainly_on": [{"atom": "O49", "from_the_added_atom_angstrom": 7.5, "bonds": "O at 1.45, Ta at 2.12, Ta at 2.15 Å"}, {"atom": "O50", "from_the_added_atom_angstrom": 7.5, "bonds": "O at 1.45, Ta at 2.08, Ta at 2.15 Å"}]}], "other_minima": [{"uncorrected_energy_over_this_in_hse06_ev": 0.09, "unpaired_electrons": 3}, {"uncorrected_energy_over_this_in_hse06_ev": 1.06, "unpaired_electrons": 5, "carriers": "on or beside the defect"}, {"uncorrected_energy_over_this_in_hse06_ev": 1.13, "unpaired_electrons": 3, "carriers": "on or beside the defect"}], "unpaired_electrons_tried_in_either_method": [1, 3, 5], "starts": {"HSE06": 4, "r²SCAN": 26}, "largest_force_ev_per_angstrom": 0.043, "relaxed_positions_of_atoms_that_moved_over_0.15_angstrom": {"O6": [4.65, 9.47, 4.74], "O17": [3.25, 0.03, 8.84], "O22": [9.59, 0.0, 6.84], "O48": [7.9, 6.29, 9.96], "O49": [5.19, 11.14, 6.85], "O50": [6.64, 0.48, 6.34], "O56": [10.14, 5.76, 1.55], "O64": [3.46, 8.81, 7.21], "Ta86": [0.83, 6.31, 0.88], "Ta96": [4.57, 1.39, 8.3], "Ta104": [6.21, 9.58, 5.77], "Co106": [9.17, 6.72, 0.07]}}, {"charge": "+3", "unpaired_electrons": 4, "carriers": "on or beside the defect", "lowest_of_the_charges_tried_at_fermi_levels": "above 1.19 eV and below 1.25 eV", "formation_energy_in_r2scan_ev": -5.98, "correction_included_in_hse06_ev": 1.17, "bonds_of_the_added_Co": "O at 1.84, O at 1.89, O at 1.89, O at 2.01, O at 2.17 Å", "atoms_with_most_spin": [{"atom": "Co106", "spin": 3.2}, {"atom": "O36", "spin": 0.18, "from_the_added_atom_angstrom": 1.9, "bonds": "Co at 1.89, Ta at 2.02, Ta at 2.04 Å"}, {"atom": "O48", "spin": 0.17, "from_the_added_atom_angstrom": 1.8, "bonds": "Co at 1.84, Ta at 1.93, Ta at 2.39 Å"}, {"atom": "O32", "spin": 0.17, "from_the_added_atom_angstrom": 1.9, "bonds": "Co at 1.89, Ta at 2.04, Ta at 2.07 Å"}], "other_minima": [{"uncorrected_energy_over_this_in_hse06_ev": 0.46, "unpaired_electrons": 4, "carriers": "some trapped elsewhere in the film"}, {"uncorrected_energy_over_this_in_hse06_ev": 0.62, "unpaired_electrons": 4, "carriers": "some trapped elsewhere in the film"}], "unpaired_electrons_tried_in_either_method": [0, 2, 4], "starts": {"HSE06": 3, "r²SCAN": 16}, "largest_force_ev_per_angstrom": 0.011, "relaxed_positions_of_atoms_that_moved_over_0.15_angstrom": {"O12": [9.52, 8.16, 9.44], "O36": [-0.09, 6.73, 10.37], "O38": [0.85, 6.05, 2.75], "O40": [1.53, 7.49, 4.99], "O48": [7.95, 6.22, 10.15], "O56": [10.1, 5.86, 1.48], "O68": [6.02, 7.02, 8.62], "O73": [10.72, 8.83, 6.85], "O75": [5.88, 7.96, 6.37], "Ta86": [0.84, 6.34, 0.83], "Ta92": [6.19, 5.46, 10.0], "Ta97": [10.33, 2.11, 4.32], "Ta100": [0.13, 7.86, 8.69], "Co106": [9.2, 6.84, -0.04]}}, {"charge": "+2", "unpaired_electrons": 3, "carriers": "on or beside the defect", "lowest_of_the_charges_tried_at_fermi_levels": "above 1.25 eV and below 4.31 eV", "formation_energy_in_r2scan_ev": -5.08, "correction_included_in_hse06_ev": 0.67, "bonds_of_the_added_Co": "O at 1.97, O at 1.98, O at 2.01, O at 2.01 Å", "atoms_with_most_spin": [{"atom": "Co106", "spin": 2.75}], "unpaired_electrons_tried_in_either_method": [1, 3], "starts": {"HSE06": 1, "r²SCAN": 13}, "largest_force_ev_per_angstrom": 0.04, "relaxed_positions_of_atoms_that_moved_over_0.15_angstrom": {"O12": [9.55, 8.21, 9.39], "O48": [7.88, 6.28, 10.0], "O56": [10.15, 5.77, 1.54], "Ta86": [0.83, 6.32, 0.85], "Co106": [9.15, 6.73, 0.09]}}, {"charge": "+1", "unpaired_electrons": 2, "carriers": "some trapped elsewhere in the film", "lowest_of_the_charges_tried_at_fermi_levels": "above 4.31 eV and below 4.55 eV", "formation_energy_in_r2scan_ev": -1.74, "correction_included_in_hse06_ev": 0.3, "bonds_of_the_added_Co": "O at 1.94, O at 2.00, O at 2.02, O at 2.02 Å", "atoms_with_most_spin": [{"atom": "Co106", "spin": 2.73}, {"atom": "Ta92", "spin": -0.65, "from_the_added_atom_angstrom": 3.6, "bonds": "O at 1.98, O at 1.98, O at 1.99, O at 2.03, O at 2.15, O at 2.15 Å"}], "other_minima": [{"uncorrected_energy_over_this_in_hse06_ev": 0.11, "unpaired_electrons": 4}], "unpaired_electrons_tried_in_either_method": [0, 2, 4], "starts": {"HSE06": 2, "r²SCAN": 15}, "largest_force_ev_per_angstrom": 0.026, "relaxed_positions_of_atoms_that_moved_over_0.15_angstrom": {"O48": [7.9, 6.39, 9.93], "O56": [10.15, 5.76, 1.54], "Ta86": [0.83, 6.31, 0.84], "Ta92": [6.12, 5.51, 9.95], "Co106": [9.12, 6.71, 0.07]}}, {"charge": "0", "unpaired_electrons": 1, "carriers": "some trapped elsewhere in the film", "lowest_of_the_charges_tried_at_fermi_levels": "above 4.55 eV", "formation_energy_in_r2scan_ev": 1.94, "correction_included_in_hse06_ev": 0.07, "bonds_of_the_added_Co": "O at 1.95, O at 2.00, O at 2.02, O at 2.02 Å", "atoms_with_most_spin": [{"atom": "Co106", "spin": 2.73}, {"atom": "Ta92", "spin": -0.66, "from_the_added_atom_angstrom": 3.6, "bonds": "O at 1.99, O at 1.99, O at 2.01, O at 2.03, O at 2.12, O at 2.15 Å"}, {"atom": "Ta80", "spin": -0.5, "from_the_added_atom_angstrom": 6.1, "bonds": "O at 1.90, O at 1.94, O at 1.97, O at 2.01, O at 2.17, O at 2.20 Å"}, {"atom": "Ta86", "spin": -0.14, "from_the_added_atom_angstrom": 3.1, "bonds": "O at 1.83, O at 1.97, O at 2.00, O at 2.02, O at 2.07, O at 2.12 Å"}], "other_minima": [{"uncorrected_energy_over_this_in_hse06_ev": 0.0, "unpaired_electrons": 3}, {"uncorrected_energy_over_this_in_hse06_ev": 0.09, "unpaired_electrons": 3}, {"uncorrected_energy_over_this_in_hse06_ev": 0.86, "unpaired_electrons": 1, "carriers": "on or beside the defect"}], "unpaired_electrons_tried_in_either_method": [1, 3], "starts": {"HSE06": 5, "r²SCAN": 19}, "largest_force_ev_per_angstrom": 0.023, "relaxed_positions_of_atoms_that_moved_over_0.15_angstrom": {"O19": [4.57, 2.06, 10.1], "O48": [7.89, 6.38, 9.94], "O56": [10.13, 5.76, 1.55], "Ta86": [0.84, 6.31, 0.83], "Ta92": [6.1, 5.52, 9.96], "Co106": [9.1, 6.7, 0.09]}}]}